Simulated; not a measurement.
{"formula": "ZnGeN2", "space_group": "Pna2_1", "property": "point defect", "of": {"defect": "interstitial Ge"}, "method": {"name": "HSE06 supercell at one k-point, with the atoms held where r²SCAN left them after a search in PBEsol, and corrected for its size", "program": "VASP 6.6.1, with our DFT code for the band gap and the permittivities, and pydefect 0.10.1 for the correction", "known_error": "This sort of defect wasn't checked systematically, but donors' levels deeper than 0.1 eV were 0.3 eV from measured ones on average, and anion vacancies' 0.5 eV."}, "notes": ["Charges from +4 to −2 were calculated, in a supercell of 64 atoms whose images lie 9.9 Å apart. There, at one k-point, VASP relaxed 26 defect structures with PBEsol, and then, with r²SCAN, the best at each charge that the defect held. A relaxation stops, often at its first step in the second functional, once it is predicted to gain under 4 meV more in the first or 8 meV in the second, and that gain is counted. One that runs out of steps may have up to 50 meV left. The size correction (after Kumagai and Oba) uses a static permittivity of 9.6 to 10.5 by axis.", "VASP then ran HSE06 on six of the defect's structures and on the perfect cell, with the atoms held. Those are the states that were stable in r²SCAN or might become so, and the hybrid hasn't tested any other charge. The valence-band top is the perfect cell's highest level, moved by r²SCAN's step from its k-point to the true top, and the gap of 3.3 eV is HSE06's by our DFT code.", "Each charge's spin was chosen in PBEsol, at a k-point that splits degenerate levels, so a higher one may be the true one. Only a few of its possible places were calculated, so a lower one may have been missed. Only the nearest neighbours are listed, so longer bonds may be left out.", "The remaining notes are on the crystal's structure and ground state.", "The gap in r²SCAN is typically 20 to 30% too narrow, by our tests."], "caution": "Some of these results are doubtful; see the notes after them.", "structure": {"cell": {"a": 5.447, "b": 6.425, "c": 5.187}, "sites": [["Zn", "4a", 0.0837, 0.1245, 0], ["Ge", "4a", 0.0766, 0.6254, 0.0009], ["N", "4a", 0.0661, 0.61, 0.3596], ["N", "4a", 0.0979, 0.1403, 0.393]], "relaxed_in": "r²SCAN", "starting_structure": "a measured one from the Crystallography Open Database"}, "values": {"host_band_gap_eV": 3.25, "stable_charges": [4, 2, 1, 0, -1], "transition_levels": [{"charges": "+4/+2", "above_valence_band_eV": 0.9, "below_conduction_band_eV": 2.36}, {"charges": "+2/+1", "above_valence_band_eV": 2.43, "below_conduction_band_eV": 0.82}, {"charges": "+1/0", "above_valence_band_eV": 2.6, "below_conduction_band_eV": 0.65}, {"charges": "0/-1", "above_valence_band_eV": 3.14, "below_conduction_band_eV": 0.12}]}, "ground_state": {"method": "r²SCAN", "program": "our DFT code", "energy_above_hull_meV_per_atom": 0, "magnetic_order": "none"}, "notes_on_the_results": {"notes": ["As the Fermi level rises through the gap, the defect's charge goes from +4 to +2, then +1, then 0, then −1. (+4/+2) lies 0.90 eV above the valence-band top and 2.36 eV below the conduction-band bottom. It takes more than one electron at once (negative U), and there the charge +3 lies 0.11 eV higher. (+2/+1) lies 2.43 eV above the valence-band top and 0.82 eV below the conduction-band bottom. (+1/0) lies 2.60 eV above the valence-band top and 0.65 eV below the conduction-band bottom. (0/−1) lies 3.14 eV above the valence-band top and 0.12 eV below the conduction-band bottom.", "Counting from the valence-band top, the study from r²SCAN's energies, in the same gap, has (+4/+2) at 0.86 eV; (+2/+1) at 2.38 eV; (+1/0) at 2.43 eV; (0/−1) at 3.14 eV.", "At a charge of +2, it has 2 N at 1.78 to 2.11 Å, and 2 Zn atoms have moved 0.6 to 0.7 Å away from it. At a charge of +1, with one unpaired electron and 40% of the atoms' spin on one Ge, it has 1 N at 1.84 Å, and one N atom has moved 0.8 Å away from it. At a charge of 0, it has 1 N at 1.76 Å, and one N atom has moved 1.6 Å away from it. At a charge of +4, it has 4 N at 1.81 to 1.98 Å, and one Zn atom has moved 0.9 Å away from it. At a charge of −1, with one unpaired electron and 62% of the atoms' spin on one Ge and one N, it has 1 N at 1.81 Å and 2 Ge at 2.18 to 2.21 Å, and one N atom has moved 1.7 Å away from it.", "The charge +1 is stable by only 0.08 eV, which is within this method's error, so it may not be stable at all. HSE06 often makes so wide a gap too narrow, by a few tenths of an eV or, in the widest, by over 2 eV, so levels may lie further from one edge or both than is given, and one just inside the true gap may be missed."]}, "run_times": {"this_property": ["Our DFT code, r²SCAN single point (16 atoms, 54 k-points): 8 s on 4 vCPUs (AMD EPYC).", "Our DFT code, HSE06 single point (16 atoms, 54 k-points): 57 s on 16 vCPUs (Intel Xeon).", "Our DFT code, r²SCAN single point with band energies (16 atoms, 108 k-points, bands at 4 k-points): 30 s on 4 vCPUs (Intel Xeon).", "Our DFT code, r²SCAN DFPT Γ-point phonons, permittivity and Born charges with their ground state (16 atoms, 96 k-points, 800-point k-mesh for the field's response in a reduced basis): 14 min on 16 vCPUs (AMD EPYC).", "pydefect, finite-size charge corrections, 32 runs: 2 to 3 s each on 4 vCPUs (AMD EPYC), summing to 67 s.", "Its runs, timed or not, include those on the perfect crystal, and the semilocal search for the defect's structures."]}}